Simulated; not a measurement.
{"material": "amorphous Hf₃₅Lu₃₄Zr₃₁ oxide", "nominal_atomic_percent": {"Hf": 12.37, "Lu": 12.01, "O": 64.66, "Zr": 10.95}, "how_its_cells_were_made": "The learned potential PET-MAD-S 1.6 cooled 6 melts of about 100 atoms (starting temperature 4300 to 4500 K) at 96 to 300 K/ps, with its pressure corrected to DFT's, to 45% of their starting temperature, and then to 300 K in a few ps. VASP, in r²SCAN+rVV10 without spin, then relaxed each glass's atoms and volume at 0 K. Springs kept the hot anions from pairing. So fast a quench leaves more disorder than a real glass has, and the composition may really crystallise or unmix.", "cell": "Number 5 of 5. One cell's values scatter about the glass's.", "atoms_in_the_cell": {"Hf": 12, "Lu": 12, "O": 64, "Zr": 11}, "structure": {"method": "A learned potential's quench, last relaxed in r²SCAN+rVV10 by our DFT code.", "cubic_cell_side_angstrom": 10.93, "positions_angstrom": {"Hf": [[10.02, 8.29, 3.72], [0.66, 5.5, 5.0], [0.18, 1.35, 0.36], [8.65, 0.73, 8.36], [4.6, 2.93, 2.28], [6.15, 7.98, 5.06], [6.92, 8.8, 8.3], [5.8, 0.44, 10.28], [9.42, 4.54, 2.31], [1.0, 8.7, 9.48], [2.05, 9.81, 1.53], [9.76, 6.13, 9.81]], "Lu": [[4.06, 8.23, 10.08], [0.68, 10.87, 6.15], [1.26, 4.48, 0.39], [7.03, 3.59, 10.77], [9.81, 2.67, 5.29], [7.96, 10.47, 5.45], [1.46, 2.57, 3.1], [3.79, 3.33, 10.02], [5.92, 2.67, 7.25], [2.35, 8.32, 4.5], [2.75, 2.74, 6.1], [4.42, 0.28, 4.48]], "O": [[9.82, 6.28, 3.56], [2.16, 8.24, 0.31], [4.54, 4.01, 6.1], [2.85, 3.42, 1.48], [1.58, 0.81, 1.73], [0.2, 9.47, 7.79], [7.75, 10.11, 9.74], [1.56, 2.48, 10.23], [2.07, 6.37, 3.75], [7.21, 1.75, 9.47], [8.38, 7.23, 8.27], [6.16, 9.38, 6.54], [4.27, 10.2, 0.52], [6.88, 10.61, 1.14], [2.63, 7.56, 8.68], [7.48, 4.24, 6.77], [10.82, 3.06, 1.46], [5.28, 2.03, 0.49], [5.34, 7.7, 1.18], [8.2, 4.91, 9.55], [2.32, 5.96, 6.34], [9.37, 0.58, 1.21], [4.52, 1.45, 8.94], [5.64, 4.09, 8.96], [9.81, 5.88, 6.22], [0.29, 10.18, 0.03], [8.1, 2.96, 1.6], [3.54, 9.68, 3.02], [5.83, 1.38, 3.09], [4.3, 7.44, 4.72], [10.81, 3.97, 3.81], [0.17, 6.97, 8.43], [2.28, 4.07, 4.53], [8.66, 1.13, 4.15], [2.83, 5.3, 10.13], [8.31, 4.04, 4.08], [2.56, 10.03, 9.27], [9.95, 8.08, 10.43], [3.45, 1.95, 3.73], [6.43, 6.54, 6.42], [8.61, 9.77, 7.42], [10.01, 9.83, 5.13], [2.58, 3.66, 8.1], [0.88, 9.0, 2.93], [10.13, 1.4, 7.07], [0.24, 4.63, 9.3], [2.81, 10.09, 5.89], [5.3, 4.46, 0.77], [5.83, 7.25, 9.11], [0.42, 7.69, 5.37], [8.38, 8.0, 5.25], [5.22, 9.85, 8.96], [6.24, 9.78, 3.94], [8.81, 8.87, 2.24], [10.39, 5.61, 0.75], [0.47, 3.77, 6.55], [7.47, 1.2, 6.81], [0.78, 1.58, 4.84], [4.48, 1.27, 6.33], [1.89, 1.2, 7.54], [6.82, 6.61, 3.72], [7.78, 5.46, 1.31], [10.06, 1.66, 9.55], [4.97, 4.66, 3.3]], "Zr": [[8.09, 5.63, 5.23], [1.92, 5.68, 8.31], [6.03, 5.93, 1.96], [6.79, 5.6, 8.22], [9.91, 8.04, 6.88], [5.42, 9.49, 2.01], [9.09, 9.65, 0.47], [3.56, 10.89, 7.82], [0.59, 2.69, 8.32], [3.78, 5.39, 4.85], [7.76, 1.22, 2.42]]}}, "density": {"method": "The volume that VASP's r²SCAN+rVV10 gave after the learned potential's quench.", "known_error": "It was 4% from the measured density (root mean square) in 45 oxide glasses and dense films.", "g_per_cm3": 7.97}, "thermal_conductivity": {"method": "Calculated by the harmonic theory of Allen and Feldman, in r²SCAN+rVV10 without spin, by our plane-wave PAW DFT code. That relaxed the cell's atoms again at its volume, to 0.003 eV/Å, and found its force constants by perturbation theory, at 500 eV and Γ. They were interpolated to 4×4×4 wavevectors, with the long-ranged forces of the Born charges. A mode's diffusivity sums its couplings to the others by the heat flux, and we gave that sum's delta function a Gaussian's standard deviation of 1.1 meV, which is four spacings of the lower half of the modes. The modes have Bose–Einstein statistics, and the structure is frozen at every temperature. Anharmonicity, the long free paths of sound waves, any electrons' heat and a film's interfaces are left out.", "known_error": "It usually reads low, and it failed its check on films. For about 55 bulk oxide glasses at room temperature, it gave a median 0.8 of the measured value, and 0.65 to 1.1 for eight in ten. About a quarter of those were measured as diffusivities, which we multiplied by our own heat capacities. For 19 oxide and nitride films the median was 0.8 too, but that range was 0.5 to 1.6, and it predicted the changes between one laboratory's films no better than assuming none. In–Zn and In–Ga–Zn oxides read 0.45 to 0.75, and no oxide of Hf or Zr could be checked. Other temperatures are nearly unchecked, and the cold values can be much lower still, as Si₃N₄'s was at 100 K.", "cautions": ["Some of these results are doubtful; see the notes after them."], "at_300_k_w_per_m_k": 0.768, "along_x_y_and_z_at_300_k_w_per_m_k": [0.749, 0.771, 0.783], "by_temperature_w_per_m_k": {"100 K": 0.381, "150 K": 0.526, "200 K": 0.634, "250 K": 0.713, "300 K": 0.768, "400 K": 0.836, "500 K": 0.873, "600 K": 0.896}, "notes_on_the_results": {"cautions": ["In this cell, the Bragg reflections are near or over our limit for a glass, so there may be some crystalline order."]}}, "dielectric_response": {"method": "Perturbation theory in r²SCAN+rVV10 by our DFT code, on a shifted 2×2×2 mesh, with the ions' part from the harmonic modes at Γ. One soft mode can dominate that part in a cell.", "known_error": "These weren't themselves checked against measurements. In 356 oxide cells both constants were a median 2% above those of a method in VASP, whose static constant erred by about 25% against measured oxides. That one was 1.6 to 1.8 times too high for five of nine films with much La or Zr, and only 0.4 to 0.6 of the four highest measured constants, those of Nb₂O₅, SrTa₂O₆, LaLuO₃ and a bismuth borate.", "electronic_dielectric_constant": 4.21, "static_dielectric_constant": 17.4, "mean_born_charges_e": {"Hf": 4.94, "Lu": 3.75, "O": -2.47, "Zr": 4.87}}, "notes_on_the_results": {"remarks": ["1 of the 6 melts showed Bragg peaks at first, and ended amorphous only when cooled again, faster.", "One melt gave no relaxation. The relaxation stalled."]}, "run_times": ["r²SCAN+rVV10 relaxation, perturbation theory with a field and Allen–Feldman sums in our DFT code (99 atoms): 842 s on 16 vCPUs (AMD EPYC)."]}